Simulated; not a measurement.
{"formula": "Sr2ZnGe2O7", "space_group": "P-42_1m", "property": "second-order optical susceptibility", "method": {"name": "r²SCAN perturbation theory to third order, for the electrons at low frequency with the ions held", "program": "The DFT code, with our own scripts for the figures over directions", "known_error": "In our tests on 17 crystals with gaps over 1.5 eV in r²SCAN, a main entry was typically 15% from the one measured with infrared light and at worst 3 times it, in NaNO₂, and small entries were far rougher."}, "notes": ["The response has local fields but no excitons, and keeps r²SCAN's own gap, which is about 3.8 eV on its k-mesh, though a mesh can miss the band edges.", "d is half of χ⁽²⁾, in Voigt's notation with x, y and z along a, b and c. Symmetry, and Kleinman's at low frequency, gives the entries that aren't listed, and all change sign in the inverted crystal.", "A powder's d is Kurtz and Perry's root mean square over orientations, which ignores phase matching. The largest d is a size, without its sign.", "Miller's ratio is the powder's d over the cube of the mean linear susceptibility.", "r²SCAN can make the gap of an oxide of Zn far too narrow and the electrons' response too large, as in our tests it made ZnO's d₃₃ three times what Zu et al. (arXiv:2304.14532) measured.", "The remaining notes are on the crystal's structure and ground state.", "The gap in r²SCAN is typically 20 to 30% too narrow, by our tests."], "values": {"powder_d_pm_per_V": 0.07, "largest_d_with_pump_and_harmonic_polarised_alike_pm_per_V": 0.09, "light_polarised_for_that_d": "at θ = 55° from z and φ = 45° from x", "d_pm_per_V": {"d14": 0.08}, "refractive_indices_for_light_polarised": {"across c": 1.748, "along c": 1.747}, "miller_ratio_pm_per_V": 0.008}, "structure": {"cell": {"a": 8.153, "c": 5.33}, "sites": [["Sr", "4e", 0.1651, 0.6651, 0.4932], ["Zn", "2a", 0, 0, 0], ["Ge", "4e", 0.3569, 0.8569, 0.0474], ["O", "2c", 0, 0.5, 0.8199], ["O", "4e", 0.3616, 0.8616, 0.7245], ["O", "8f", 0.082, 0.1787, 0.7931]], "relaxed_in": "r²SCAN", "starting_structure": "a measured one from the Crystallography Open Database"}, "ground_state": {"method": "r²SCAN", "program": "dft", "energy_above_hull_meV_per_atom": 0, "magnetic_order": "none"}, "run_times": {"this_property": ["r²SCAN DFPT Raman tensors and χ⁽²⁾ with their ground state (24 atoms, 12 k-points, 45-point k-mesh for the density and further k-points of its own for the field's response): 2.0 min on 16 vCPUs (AMD EPYC)."]}}